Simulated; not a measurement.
{"formula": "C5H6S4", "space_group": "C2/c", "property": "electric field gradients and quadrupole couplings", "method": {"name": "r²SCAN+rVV10", "program": "dft", "known_error": "In our tests on 74 crystals, 83 quadrupole couplings of various elements lay typically 10% from the measured ones, and within 25% four times in five, though small ones can be far off."}, "notes": ["The gradients are for atoms at rest. Vzz is the tensor's principal value of largest size. A coupling is the size of eQVzz/h, for the isotope's tabulated quadrupole moment Q (Stone, IAEA, INDC(NDS)-0833, 2021). A site's number counts its element's sites in the structure's order.", "Our tests had no ²H. Where water or a CH₃, NH₃ or NH₄ group turns, a measured coupling is an average, and can be far smaller.", "The remaining notes are on the crystal's structure and ground state.", "In a crystal of molecules, the gap in r²SCAN+rVV10 was typically 35 to 45% narrower than by G₀W₀ in our tests."], "caution": "Some of these results are doubtful; see the notes after them.", "structure": {"cell": {"a": 15.501, "b": 7.52, "c": 13.342, "beta": 96.29}, "sites": [["C", "8f", 0.0016, 0.2322, 0.4477], ["C", "8f", 0.0703, 0.1997, 0.1366], ["C", "8f", 0.1524, 0.4037, 0.5151], ["C", "8f", 0.2222, 0.0204, 0.8864], ["C", "8f", 0.2263, 0.4926, 0.0207], ["H", "8f", 0.0242, 0.2936, 0.9877], ["H", "8f", 0.0487, 0.12, 0.1974], ["H", "8f", 0.0345, 0.1079, 0.4709], ["H", "8f", 0.0981, 0.3237, 0.168], ["H", "8f", 0.1218, 0.1259, 0.1053], ["H", "8f", 0.2569, 0.0802, 0.0445], ["S", "8f", 0.0831, 0.3803, 0.406], ["S", "8f", 0.1305, 0.1369, 0.8567], ["S", "8f", 0.1304, 0.2958, 0.6245], ["S", "8f", 0.2381, 0.3988, 0.7096]], "relaxed_in": "r²SCAN+rVV10", "starting_structure": "a measured one from the Crystallography Open Database"}, "values": {"sites": {"C1": {"Vzz_1e21_V_per_m2": 3.15, "asymmetry": 0.24}, "C2": {"Vzz_1e21_V_per_m2": 1.16, "asymmetry": 0.27}, "C3": {"Vzz_1e21_V_per_m2": -2.46, "asymmetry": 0.33}, "C4": {"Vzz_1e21_V_per_m2": -2.68, "asymmetry": 0.69}, "C5": {"Vzz_1e21_V_per_m2": 1.12, "asymmetry": 0.69}, "H1": {"Vzz_1e21_V_per_m2": 2.65, "asymmetry": 0.02, "isotope": "2H", "quadrupole_coupling_size_MHz": 0.183, "highest_NQR_line_MHz": 0.139}, "H2": {"Vzz_1e21_V_per_m2": 2.77, "asymmetry": 0.02, "isotope": "2H", "quadrupole_coupling_size_MHz": 0.191, "highest_NQR_line_MHz": 0.145}, "H3": {"Vzz_1e21_V_per_m2": 2.68, "asymmetry": 0.05, "isotope": "2H", "quadrupole_coupling_size_MHz": 0.185, "highest_NQR_line_MHz": 0.141}, "H4": {"Vzz_1e21_V_per_m2": 2.79, "asymmetry": 0.03, "isotope": "2H", "quadrupole_coupling_size_MHz": 0.193, "highest_NQR_line_MHz": 0.146}, "H5": {"Vzz_1e21_V_per_m2": 2.82, "asymmetry": 0.03, "isotope": "2H", "quadrupole_coupling_size_MHz": 0.195, "highest_NQR_line_MHz": 0.148}, "H6": {"Vzz_1e21_V_per_m2": 2.87, "asymmetry": 0.09, "isotope": "2H", "quadrupole_coupling_size_MHz": 0.198, "highest_NQR_line_MHz": 0.153}, "S1": {"Vzz_1e21_V_per_m2": -20.4, "asymmetry": 0.89, "Vzz_axis": "at 89° to its shortest bond (to C)", "isotope": "33S", "quadrupole_coupling_size_MHz": 34.3, "highest_NQR_line_MHz": 19.2}, "S2": {"Vzz_1e21_V_per_m2": 19.1, "asymmetry": 0.79, "Vzz_axis": "towards a neighbouring C", "isotope": "33S", "quadrupole_coupling_size_MHz": 32.0, "highest_NQR_line_MHz": 17.6}, "S3": {"Vzz_1e21_V_per_m2": -20.6, "asymmetry": 0.97, "Vzz_axis": "at 90° to its shortest bond (to C)", "isotope": "33S", "quadrupole_coupling_size_MHz": 34.6, "highest_NQR_line_MHz": 19.8}, "S4": {"Vzz_1e21_V_per_m2": 23.7, "asymmetry": 0.82, "Vzz_axis": "at 58° to its shortest bond (to C)", "isotope": "33S", "quadrupole_coupling_size_MHz": 39.7, "highest_NQR_line_MHz": 22.0}}}, "ground_state": {"method": "r²SCAN+rVV10", "program": "dft", "energy_above_hull_meV_per_atom": 136, "magnetic_order": "none"}, "notes_on_the_results": {"notes": ["By Löwdin's projections, S1's p orbital along the axis of Vzz holds 1.73 electrons, and the two across it 1.14 each on average; S3's p orbital along the axis of Vzz holds 1.71 electrons, and the two across it 1.13 each on average; S4's p orbital along the axis of Vzz holds 0.92 electrons, and the two across it 1.53 each on average. These counts move charge from anions to cations, so they compare only between sites with like neighbours, and to about 0.03 electron. In our tests such counts followed large changes of a gradient, but not always those of about 10%.", "Where the asymmetry is near 1, Vzz's sign and axis say little.", "The remaining notes are on the crystal's structure and ground state.", "Its volume ends 6% smaller and its cell's c ends 7% shorter than in the measured structure from which it began. The calculation leaves out thermal and zero-point expansion."]}, "run_times": {"this_property": ["r²SCAN+rVV10 single point with electric field gradients (60 atoms, 64 k-points): 31 s on 16 vCPUs (Intel Xeon).", "r²SCAN+rVV10 single point (60 atoms, 64 k-points): 60 s on 16 vCPUs (Intel Xeon).", "Together these used 24 vCPU-minutes."]}}